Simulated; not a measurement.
{"material": "amorphous Ge₂₅P₆Se₆₉", "family": "selector and phase-change alloys", "design": {"base": "Se", "second": "P", "second_percent": 6, "third": "Ge", "third_percent": 25, "fourth": null, "fourth_percent": 0}, "nominal_atomic_percent": {"Ge": 25.0, "P": 6.0, "Se": 69.0}, "method": "One cell of this glass, which learned potentials quenched from the melt and DFT then relaxed. One cell's values scatter about the glass's. The melts were cooled under a load, which was chosen to bring six trial glasses near their measured densities. So fast a quench leaves more disorder than a real glass has, and the composition may really crystallise or unmix. VASP then calculated the cells in r²SCAN+rVV10 at one k-point, without spin. A cell counts as relaxed if no force is over 0.15 eV/Å. A learned potential proposes how the ions follow a strain or a field, and directions in which it slides are pinned. That can leave one cell's modulus a fifth too high. The moduli are Voigt's averages, an upper bound. Neighbours are counted within 0.4 Å of the sum of their covalent radii but not across four-membered rings, and their means are over the atoms. The mean bond length averages each kind of bond's median. The formation energy is from the elements' crystals and molecules, whose runs had their own cutoff and k-meshes, with no correction. The electrons' responses are plain r²SCAN's. The spectrum is of independent electrons on a finer mesh, with the empty bands raised by HSE06's shift. Tauc's line is fitted where α is 100,000 to 400,000 per cm. The index is at 1550 nm, from that spectrum alone. The index leaves out the defects' absorption, below the Tauc gap or under 0.25 eV in r²SCAN. A nearly gapless cell's index can be a fifth from the others'.", "check_against_measurements": {"summary": "Against measurements on chalcogenide films and glasses, this method's mean error, and its root-mean-square error in a change, were: density 3% low and 4% (32 cases, and 1 with no value); Young's modulus 14% low and 20% (32 cases); index 7% high and 11% (18 cases); dielectric constant κ 4% high and 24% (8 cases, and 2 with no value); Tauc gap 22% low and 29% (27 cases). Over amorphous materials of all sorts, they were 1% high and 2% for 50 bond lengths, and 1% high and 13% for 53 coordination numbers. Between like materials the Tauc gap did no better than predicting no change. There were too few cases to judge dielectric constant κ. No formation energy or thermal conductivity was compared.", "properties": {"density": {"bar": "met", "least_change_taken_as_resolved": "10%"}, "Young's modulus": {"bar": "missed, with an error in a change of 20%, against a bar of 13% and 44% for predicting no change", "least_change_taken_as_resolved": "22%"}, "refractive index": {"bar": "missed, with an error in a change of 11%, against a bar of 3.5% and 22% for predicting no change", "least_change_taken_as_resolved": "13%"}, "mean bond length": {"bar": "missed, with an error in a change of 2.7% among films, against a bar of 2% and 22% for predicting no change", "least_change_taken_as_resolved": "4%"}, "mean coordination number": {"bar": "missed, with an error in a change of 13% (15% among films), against a bar of 10% and 69% for predicting no change", "least_change_taken_as_resolved": "17%"}}, "failed": {"Tauc gap, between like materials": "an error in a change of 29%, against a bar of 9% and 24% for predicting no change"}}, "atoms_in_the_cell": {"Ge": 25, "P": 6, "Se": 69}, "density_g_per_cm3": 3.942, "youngs_modulus_gpa": 10.52, "mean_coordination": 2.56, "mean_bond_length_angstrom": 2.361, "formation_energy_ev_per_atom": -0.143, "bulk_modulus_gpa": 10.121, "shear_modulus_gpa": 3.964, "failures": [], "structure_from_the_learned_potential": {"cubic_cell_side_angstrom": 14.611, "positions_angstrom": {"Ge": [[13.657, 4.661, 8.033], [6.637, 5.233, 13.355], [8.765, 4.951, 6.361], [7.609, 14.482, 10.413], [10.139, 6.838, 13.175], [2.632, 11.409, 11.893], [2.379, 3.967, 6.785], [6.534, 2.702, 10.562], [2.027, 14.006, 14.062], [13.156, 8.298, 13.672], [14.354, 0.609, 1.192], [8.791, 3.734, 0.558], [1.262, 5.877, 13.625], [3.962, 10.564, 9.303], [0.235, 7.776, 2.051], [8.67, 9.213, 1.451], [8.499, 7.522, 4.072], [1.925, 4.848, 10.242], [7.188, 14.401, 4.597], [9.351, 12.061, 10.146], [12.503, 11.384, 8.579], [11.222, 9.006, 10.629], [6.855, 12.187, 2.501], [10.6, 1.465, 1.542], [0.968, 0.069, 4.276]], "P": [[4.809, 11.545, 14.429], [13.297, 13.029, 6.285], [2.506, 8.125, 4.65], [3.685, 0.98, 5.169], [4.291, 11.154, 5.817], [3.966, 7.412, 12.211]], "Se": [[2.471, 8.606, 2.48], [2.78, 10.5, 14.101], [0.674, 13.003, 1.193], [9.078, 1.202, 4.986], [6.436, 14.536, 2.379], [0.497, 7.789, 12.454], [10.769, 6.727, 10.882], [8.182, 13.244, 8.468], [7.674, 12.061, 4.732], [1.247, 13.325, 11.927], [13.666, 7.775, 4.078], [4.879, 11.693, 11.162], [3.702, 12.284, 7.674], [9.307, 8.314, 6.172], [10.656, 3.833, 1.989], [3.542, 6.244, 14.132], [9.098, 9.748, 9.879], [14.293, 12.627, 4.315], [5.173, 8.745, 8.406], [8.753, 1.911, 10.775], [12.824, 0.583, 6.486], [3.759, 3.202, 4.915], [0.812, 6.765, 5.271], [3.145, 14.49, 3.27], [12.843, 9.097, 8.916], [1.397, 1.632, 14.471], [11.633, 12.723, 10.297], [8.688, 1.443, 0.109], [5.483, 3.329, 12.601], [12.246, 0.571, 0.088], [8.256, 6.853, 7.692], [13.799, 1.041, 8.702], [12.026, 6.336, 14.455], [0.29, 5.541, 1.177], [2.548, 2.936, 8.936], [5.383, 0.642, 10.25], [3.446, 6.142, 7.054], [11.033, 4.76, 5.653], [1.004, 3.958, 12.229], [12.013, 6.173, 7.259], [4.742, 11.163, 2.1], [3.99, 6.0, 10.385], [10.364, 8.148, 2.721], [10.519, 0.08, 3.499], [0.012, 12.293, 7.953], [0.099, 3.753, 6.09], [8.625, 11.567, 1.039], [6.211, 7.435, 12.473], [6.881, 5.02, 1.12], [4.382, 13.821, 14.204], [1.88, 0.555, 6.459], [7.809, 3.045, 7.344], [11.495, 11.71, 6.395], [12.117, 10.095, 12.544], [6.31, 4.262, 8.775], [9.036, 4.676, 12.886], [13.763, 9.554, 0.96], [1.812, 10.012, 10.161], [6.803, 8.623, 2.823], [7.648, 5.323, 4.299], [8.824, 8.732, 13.72], [14.259, 1.754, 3.273], [8.31, 12.938, 12.079], [12.619, 2.902, 9.335], [2.398, 9.831, 6.073], [5.5, 0.269, 6.273], [0.416, 6.257, 9.093], [6.069, 9.968, 6.585], [4.287, 6.756, 4.93]]}}, "structure_relaxed_by_dft": {"cubic_cell_side_angstrom": 14.641, "positions_angstrom": {"Ge": [[13.988, 4.566, 8.184], [6.498, 5.325, 13.349], [8.803, 5.007, 6.456], [7.859, 0.078, 10.069], [9.982, 6.766, 13.314], [2.533, 11.699, 11.625], [2.988, 3.471, 7.283], [6.702, 2.813, 10.715], [1.953, 14.048, 14.023], [13.039, 8.501, 13.857], [14.377, 0.575, 1.207], [8.67, 3.656, 0.626], [1.348, 6.503, 13.915], [4.114, 10.769, 9.11], [0.016, 8.164, 2.3], [8.468, 9.176, 1.338], [8.541, 7.602, 4.065], [1.941, 4.908, 10.673], [7.181, 14.277, 4.468], [9.543, 12.212, 10.017], [12.758, 11.33, 8.764], [11.116, 9.029, 10.805], [6.773, 12.136, 2.299], [10.579, 1.377, 1.525], [1.134, 14.542, 4.26]], "P": [[4.806, 11.648, 14.139], [13.537, 12.96, 6.399], [2.09, 7.627, 4.917], [3.939, 1.005, 4.706], [4.13, 10.199, 5.648], [3.583, 7.862, 12.013]], "Se": [[2.319, 8.599, 2.909], [2.77, 10.676, 13.783], [0.681, 12.997, 1.117], [9.135, 0.932, 4.921], [6.361, 14.492, 2.265], [0.382, 8.261, 12.582], [10.584, 6.765, 10.994], [8.654, 13.451, 8.206], [7.389, 11.902, 4.57], [1.019, 13.479, 11.901], [13.42, 8.311, 4.282], [4.616, 12.394, 10.758], [3.946, 11.955, 7.07], [9.553, 8.352, 6.088], [10.528, 3.68, 2.127], [3.653, 7.028, 14.206], [9.186, 9.906, 9.758], [14.427, 12.515, 4.413], [5.554, 8.917, 8.956], [8.983, 2.069, 10.624], [13.147, 0.503, 6.594], [4.289, 2.87, 3.852], [0.106, 6.587, 5.274], [3.197, 14.109, 3.16], [12.993, 9.074, 9.327], [1.334, 1.634, 14.442], [11.838, 12.779, 10.363], [8.704, 1.345, 0.073], [5.789, 2.998, 12.848], [12.286, 0.584, 0.078], [8.541, 6.998, 7.724], [14.253, 0.978, 8.724], [11.961, 6.498, 14.571], [0.186, 6.003, 1.318], [2.473, 2.877, 9.675], [5.658, 0.859, 9.818], [3.787, 5.887, 7.33], [11.101, 4.536, 5.899], [0.993, 4.452, 12.814], [12.146, 5.935, 7.474], [4.712, 11.067, 1.721], [4.034, 6.01, 10.741], [10.287, 8.31, 2.593], [10.595, 14.542, 3.416], [0.256, 12.162, 8.05], [0.595, 3.773, 6.383], [8.494, 11.505, 0.795], [5.534, 8.841, 11.758], [6.74, 4.794, 1.19], [4.317, 13.923, 13.992], [2.187, 0.716, 6.227], [7.346, 3.342, 7.341], [11.751, 11.622, 6.567], [11.625, 10.114, 12.853], [6.414, 4.584, 9.125], [9.145, 4.539, 13.053], [13.692, 9.888, 1.042], [1.891, 10.173, 9.934], [6.727, 8.646, 2.899], [7.81, 5.378, 4.329], [8.197, 8.275, 13.77], [14.349, 1.581, 3.342], [8.316, 13.121, 11.803], [12.983, 2.74, 9.433], [2.172, 9.206, 6.47], [5.59, 0.318, 6.102], [0.382, 6.257, 9.47], [5.813, 9.021, 6.433], [3.746, 6.134, 5.003]]}}, "run_times": ["melt and quench on a learned NEP in LAMMPS, and an anneal on PET-MAD-S 1.6, 6 runs (100 atoms): 729 to 1,016 s each on 4 vCPUs (AMD EPYC, Intel Xeon).", "r²SCAN+rVV10 relaxation in VASP, 6 runs (100 atoms): 513 to 3,297 s each on 16 vCPUs (AMD EPYC, Intel Xeon).", "r²SCAN response to a field in VASP, 4 runs (100 atoms): 1,672 to 2,158 s each on 16 vCPUs (AMD EPYC, Intel Xeon).", "r²SCAN+rVV10 force constants in VASP, 4 runs (100 atoms): 520 to 640 s each on 16 vCPUs (AMD EPYC, Intel Xeon).", "r²SCAN+rVV10 elastic constants in VASP, 6 runs (100 atoms): 613 to 1,649 s each on 16 vCPUs (AMD EPYC).", "HSE06 levels in VASP, 4 runs (100 atoms): 154 to 266 s each on 16 vCPUs (AMD EPYC).", "r²SCAN optical spectrum in VASP, 4 runs (100 atoms): 566 to 1,015 s each on 16 vCPUs (AMD EPYC)."]}